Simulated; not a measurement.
{"formula": "SrGa2Ge2", "space_group": "Pnma", "property": "plasma frequency and Fermi velocity", "method": {"name": "r²SCAN", "program": "The DFT code and BoltzTraP2 26.3.1", "known_error": "In our tests on 28 metals, its plasma frequencies missed the measured ones by 13% in the median and were mostly too high, most of all in the magnets Fe and FeSn, at 1.7 and 2.6 times the measured."}, "notes": ["BoltzTraP2 interpolated the bands from 3762 irreducible k-points. The sums over the Fermi surface are at 300 K, without spin–orbit coupling. The plasma frequency is Drude's, unscreened. All electrons are taken to have one mean free path λ, which isn't calculated. Correlations that make electrons heavier are left out."], "values": {"plasma_frequency_eV": 2.0, "rms_fermi_velocity_1e5_m_per_s": 5.25, "resistivity_times_mean_free_path_1e-16_ohm_m2": 68.7, "lowest_plasma_frequency_eV": 1.36, "highest_plasma_frequency_eV": 2.73, "resistivity_times_mean_free_path_along_best_axis_1e-16_ohm_m2": 40.9, "resistivity_times_mean_free_path_along_worst_axis_1e-16_ohm_m2": 123}, "structure": {"cell": {"a": 10.046, "b": 4.248, "c": 10.746}, "sites": [["Sr", "4c", 0.2494, 0.25, 0.1716], ["Ga", "4c", 0.0427, 0.25, 0.8715], ["Ga", "4c", 0.1121, 0.25, 0.4494], ["Ge", "4c", 0.3617, 0.25, 0.4582], ["Ge", "4c", 0.4734, 0.25, 0.8493]], "relaxed_in": "r²SCAN", "starting_structure": "a calculated one from the Alexandria database"}, "ground_state": {"method": "r²SCAN", "program": "dft", "energy_above_hull_meV_per_atom": 20, "magnetic_order": "none"}, "notes_on_the_results": {"notes": ["The plasma frequency is 2.73 eV along b, 1.64 along a and 1.36 along c, with a root mean square of 2.00. On their own k-mesh, these sums have 0.13 states per eV and atom at the Fermi level.", "The resistivity times λ is 40.9 × 10⁻¹⁶ Ω m² along b, 90.5 along a and 123 along c, with a harmonic mean of 68.7."]}, "run_times": {"this_property": ["r²SCAN single point with band energies, 13 runs (20 atoms, 108 k-points): from 14 s (bands at 46 k-points) to 3.7 min (bands at 1,254 k-points) on 16 vCPUs, summing to 15 min.", "BoltzTraP2, band interpolation and Boltzmann transport, 5 runs (20 atoms, 8 bands): from 2 s (46 irreducible k-points) to 15 s (1,414 irreducible k-points) on 4 vCPUs (AMD EPYC), summing to 27 s.", "BoltzTraP2, band interpolation and Boltzmann transport (20 atoms, 8 bands, 3,762 irreducible k-points): 47 s on 32 vCPUs (AMD EPYC).", "Together these used 4.4 vCPU-hours."]}}